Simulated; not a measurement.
{"formula": "ZrInAl", "space_group": "I4_1/amd", "property": "optical response and colour of a metal", "method": {"name": "r²SCAN", "program": "dft", "known_error": "In our tests on 21 metals, its reflectance near 633 nm missed the measured one by 4 percentage points in the median, but by 19 to 28 in copper, TiN and AuAl₂, and in an earlier test by 38 in VN."}, "notes": ["The spectrum is that of independent particles, without local fields or spin–orbit coupling. The free electrons' damping isn't calculated, but taken as 0.1 eV. The transitions between bands are smeared by 0.1 eV, and their lifetimes, which would smooth peaks and dips, are left out.", "A reflectance is a flat surface's at normal incidence, and the colour is that of its mirror reflection in daylight. They and ε are means over polarisations. The film is free-standing and has that mean ε, and the sunlight is AM1.5G. The sphere is far smaller than the wavelength, and a value for a range is a mean over photon energy.", "The lowest plasmon is taken as the first energy at which ε₁ rises through zero with an ε₂ under 2, or under 5 if that zero is sharp. The strongest peak of energy loss can lie far higher. Over 8 eV ε₁ often grazes zero, so the plasmon can be many eV wide, and another zero could have counted. Its energy hasn't been tested against measurement."], "values": {"unscreened_plasma_energy_of_free_electrons_eV": 3.49, "least_unscreened_plasma_energy_over_polarisations_eV": 3.05, "polarisation_of_plasmon_and_onset": "across c", "lowest_plasmon_eV": 14.46, "interband_onset_eV": null, "reflectance_percent": {"450 nm": 50, "550 nm": 53, "633 nm": 52, "650 nm": 52}, "permittivity_at_633_nm": {"ε1": 3.3, "ε2": 21}, "interband_ε2": {"0.5 eV": 40, "0.75 eV": 40, "1 eV": 37, "1.25 eV": 25, "1.5 eV": 25, "2 eV": 20, "3 eV": 17, "5 eV": 12}, "colour_CIELAB": {"L*": 77, "a*": -2, "b*": 2, "C*": 3}, "sunlight_absorbed_by_an_opaque_piece_percent": 44, "daylight_through_a_10_nm_film_percent": 21, "width_of_hyperbolic_range_eV": 0.0, "absorption_of_a_small_sphere_in_water_um2_per_um3": {"400 to 700 nm": 13, "700 to 1350 nm": 4.9}, "mean_interband_ε2_from_800_to_2500_nm": 33}, "structure": {"origin_choice": 2, "cell": {"a": 4.279, "c": 26.111}, "sites": [["Zr", "8e", 0, 0.25, 0.3008], ["In", "8e", 0, 0.25, 0.7912], ["Al", "8e", 0, 0.25, 0.1249]], "relaxed_in": "r²SCAN", "starting_structure": "a calculated one, made by putting other elements into a structure from the Materials Project or the Crystallography Open Database and relaxing it with the learned potential PET-OMat"}, "ground_state": {"method": "r²SCAN", "program": "dft", "energy_above_hull_meV_per_atom": 37, "magnetic_order": "none"}, "notes_on_the_results": {"notes": ["The free electrons' plasma energy is 3.49 eV (3.7 across c and 3.1 along c). The plasmon is given for light polarised across c, where the crystal conducts best. That polarisation's ε₁ first rises through zero at 0.96 eV, but with an ε₂ of 29 that is too damped to count as a plasmon. The lowest zero that is sharp, or has little loss, is the plasmon at 14.46 eV.", "For light polarised across c, the ε₂ of the transitions between bands is already over 1 at 0.3 eV, the lowest energy that is looked at, so no onset is given. A clear window, in which it stays under 1 just above the plasmon, is looked for only where the plasmon lies under 5 eV.", "The absorption of a small sphere of it in water has no strong, clear peak between 0.5 and 5 eV, but rises to 45 μm² per μm³ by 5 eV. The sphere's plasmon needs ε₁ near −3.5 and a small ε₂.", "From 3.80 eV to 4.77 eV, ε₁ is negative for one polarisation and positive for another, and that is the widest of several such stretches. But to count as hyperbolic it has to be larger in size than ε₂ in both, and no such range is 0.05 eV wide. Within that stretch it comes nearest at 4.66 eV, where ε is −1.3 + 13i across c and 1.3 + 13i along c."]}, "run_times": {"this_property": ["r²SCAN single point with independent-particle optics (12 atoms, 256 k-points, 128-point k-mesh for the optics, 147 bands, k·p interpolation between the k-points): 79 s on 4 vCPUs (AMD EPYC)."]}}